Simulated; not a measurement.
{"reaction": "[Ce(HO₂)₂(H₂O)₅]²⁺ + e⁻ ⇌ [Ce(HO₂)₂(H₂O)₅]⁺", "what": "Reduction of Ce(IV) with 2 × peroxide, at a net charge of +2, to Ce(III), with no proton", "ligand": {"name": "peroxide", "as_a_neutral_molecule": "H₂O₂", "SMILES_without_its_movable_protons,_and_with_its_donors_numbered": "[O-:1][O-:2]"}, "about": "An equilibrium in water at 25 °C and infinite dilution, of the sort that decides what wet etches, cleans and polishes dissolve and keep in solution. A complex here has one central atom, and is given in its lowest form found, with whatever number of bound waters that has. Ions and ligands are crossed to fill series, so many of these species would really precipitate, polymerise or react further, or form too slowly to be seen, and none of that is considered.", "series": ["Reduction of M(IV) with 2 × peroxide, at a net charge of +2, to M(III), with no proton", "Reduction of Ce(IV) with 2 × L, at a net charge of +2, to Ce(III), with no proton", "Reduction of Ce(IV) with n × peroxide, at a net charge of +4 − n, to Ce(III), with no proton", "Reduction of Ce(IV) with 2 × peroxide, at a net charge of q, to Ce(III), with no proton"], "method": {"solvent": "There are two models of the water, both inside a continuum. The fuller one gives each solute 12 explicit outer waters, beyond any that are bound to its centre. The other has no outer waters. The continuum has no hydrogen bonds, and hydrates small or highly charged ions too weakly, so without outer waters a reaction that neutralises charge is often too favourable by many powers of ten.", "structures": "The learned potential OrbMol-v2, with a cheap continuum and corrections from DFT, searched the number of bound waters, the donors, the protons' places, the shape and the conformation. The lowest forms were then relaxed in B3LYP-D4 by PySCF, in C-PCM water with SMD's radii, with def2-SVP on H to F, def2-TZVP on heavier atoms (less the main groups' f functions), and diffuse functions on N, chalcogens and halogens. They were ranked by their free energy in ωB97M-V, the main method, less 8 kJ/mol for each bound water, which is our estimate of its gain from outer waters. The lowest was given outer waters, as were any close second and any likely form with one or two more bound waters, which may last only among outer ones. The lowest of those was then taken, by that method and the potential's vibrations, or by DFT's own where those were in doubt. It's used in every method. The model with no outer waters uses the form from which that cluster was begun, which needn't be its own lowest. Except under its clusters, a species is described below as it is with no outer waters.", "outer_waters": "The learned potential searched about 250 arrangements of the outer waters on that form, and B3LYP-D4 relaxed the whole of the likeliest cluster in which the solute keeps its protons and ligands. Its vibrations are from one-sided differences of DFT's forces, less the potential's estimate of their anharmonic error. A solute X has the chemical potential of X(H₂O)₁₂, less that of (H₂O)₁₂ at a twelfth of the liquid's concentration. One minimum so stands for the liquid's many arrangements. Bound waters may come off as it relaxes, which leaves more than 12 outer ones, and those further ones are subtracted at water's own chemical potential. The solute's conformation isn't searched again among the waters, so it may keep an inner hydrogen bond that they would really open. A free ligand, or an ion with only water's ligands, usually has the mean of two or three independent searches. Any CCSD(T) value with outer waters is ωB97M-V's, plus what CCSD(T) changes in the reaction without them, in which each proton is for this counted as H₃O⁺ less H₂O. There is none if a species has another form among the waters.", "free_energies": "All methods share the terms for nuclear motion: a rigid rotor with B3LYP-D4's unscaled harmonic vibrations, from differences of its forces, with Grimme's free-rotor entropy for modes under about 100 cm⁻¹. Small imaginary wavenumbers, which waters' nearly free turns often give, count as real. The terms include the spin's multiplicity and the symmetry number, which for a complex and its clusters is that of its donors on the nearest ideal polyhedron, halved if it's chiral and its ligand isn't. A linear complex has the whole molecule's, if that is larger. Other forms, conformers and orbital degeneracy aren't counted. Solutes are at 1 mol/L, and water is the pure liquid.", "stand_ins": "So it searched again, with a closed-shell element standing in for the centre, for the forms and outer waters of [Ce(HO₂)₂(H₂O)₅]²⁺, and for the forms and outer waters of [Ce(HO₂)₂(H₂O)₅]⁺. DFT relaxed both results with the real element, and the second was taken if it was clearly lower or a new form.", "energies": "Final energies are single points by PySCF, in the def2-TZVPD basis with density fitting, in SMD's continuum of water at 25 °C, with SMD18's radii for Br and I and at least 2 Å for each metal. Elements past Kr have def2's scalar-relativistic core potentials, and there is no other relativity, no spin–orbit coupling and no counterpoise correction. The second continuum is C-PCM, with 1.2 times the van der Waals radii (1.32 Å for H, and at least 2.4 Å for metals) and no surface tensions. The values in a vacuum are on the same structures. There most ions with two or more negative charges don't bind their last electrons, which only the basis holds in. Ce has def2-TZVP, with no diffuse functions. Open shells are unrestricted. Several fillings of the centre's open shell were tried where its levels lie close. ", "water": "With outer waters, a water molecule's chemical potential is the step from (H₂O)₁₂ to (H₂O)₁₃, by the means of about 16 searches of each. Without them, it's that of one molecule in the continuum, at 55.34 mol/L.", "protons": "With outer waters, the proton's chemical potential is calculated, as the step from (H₂O)₁₂ to H⁺(H₂O)₁₂. Without them it isn't calculated: its hydration free energy is −1112.5 kJ/mol, which Tissandier and colleagues derived from measurements (as given by Kelly, Cramer and Truhlar, J. Phys. Chem. B 111, 408).", "electrons": "The electron is at the standard hydrogen electrode, with H₂ gas at 1 bar calculated in the same method.", "properties": "Charges, spins and Wiberg's bond orders are of ωB97M-V's orbitals in SMD, in intrinsic atomic orbitals that are built on the free atoms' Hartree–Fock orbitals. The frontier levels are that calculation's too, where the lowest empty one is often a diffuse state, and the dipole is about the centre of mass.", "tests": "Of 464 species that were searched again with twice the starts, 13 came out over 14 kJ/mol lower with outer waters, which is 2.5 powers of ten in a constant, and 13 as much higher. The largest fall was 25 kJ/mol. Of 925 searches of outer waters on ions that had several, 1 ended over 25 kJ/mol above their middle one, or the lower of two. Such a stray is left out, but wouldn't be noticed in a complex with a ligand, which nearly always has only one. In 189 reactions with no outer waters, ωB97M-V/def2-QZVPPD was 2.9 kJ/mol from the main method on average (4.2% of their free energies' mean size). In 189 reactions with no outer waters, ωB97M-V by Psi4 was 0.9 kJ/mol from the main method on average (1.3% of their free energies' mean size).", "runs": "The runs below include those on rival forms, whose warnings needn't apply to the forms that are used."}, "results": [{"model": "with 12 outer waters", "equation": "[Ce(HO₂)₂(H₂O)₅]²⁺ + e⁻ ⇌ [Ce(HO₂)₂(H₂O)₅]⁺", "known_error": "Against 76 potentials that were measured, or follow from measured constants, ωB97M-V's values with 12 outer waters were 0.20 V off on average (34% of their mean size), with a mean error of +0.12. The other methods' average misses were: PBE0-D3(BJ) 0.19, r²SCAN-D4 0.31, CCSD(T) 0.08 (on 12). Between like-charged cases that differ only in the ion or the ligand, the 104 changes were off by 35% of their measured mean size, and 96% of the 83 of 0.2 V or more had the right sign. Within one oxidation state, the 46 changes were off by 14% of their measured mean size, and 100% of the 35 of 0.2 V or more had the right sign. The check of ωB97M-V, whose marks were 0.3 V, 50% and 85%, was passed. For the 13 with this case's charges, the mean error was +0.08, with a standard deviation of 0.17. For the 3 with this ion, the mean error was +0.38. Too few have this ligand to give an error for those.", "scatter": "Independent searches of one solute's outer waters scatter by about 6 kJ/mol, which here is a standard deviation of about 0.08 in the value.", "standard potential against the hydrogen electrode, in V": {"ωB97M-V": 1.12, "PBE0-D3(BJ)": 1.1, "r²SCAN-D4": 0.13}, "agreement": "The 3 methods agree in sign, and span 0.99, or 88% of ωB97M-V's value. They share the structures and the model of the water, whose errors aren't in that spread."}, {"model": "with no outer waters", "equation": "[Ce(HO₂)₂(H₂O)₅]²⁺ + e⁻ ⇌ [Ce(HO₂)₂(H₂O)₅]⁺", "known_error": "Against 76 potentials that were measured, or follow from measured constants, ωB97M-V's values with no outer waters were 0.47 V off on average (83% of their mean size), with a mean error of +0.43. The other methods' average misses were: PBE0-D3(BJ) 0.36, r²SCAN-D4 0.27, LC-ωPBE-D3(BJ) 0.44, CCSD(T) 0.29 (on 12). Between like-charged cases that differ only in the ion or the ligand, the 104 changes were off by 29% of their measured mean size, and 99% of the 83 of 0.2 V or more had the right sign. Within one oxidation state, the 46 changes were off by 18% of their measured mean size, and 100% of the 35 of 0.2 V or more had the right sign. The check of ωB97M-V, whose marks were 0.3 V, 50% and 85%, was missed. For the 13 with this case's charges, the mean error was +0.54, with a standard deviation of 0.17. For the 3 with this ion, the mean error was +0.79. Too few have this ligand to give an error for those.", "standard potential against the hydrogen electrode, in V": {"ωB97M-V": 1.24, "PBE0-D3(BJ)": 1.0, "r²SCAN-D4": 0.06, "LC-ωPBE-D3(BJ)": 1.39}, "agreement": "The 4 methods agree in sign, and span 1.33, or 107% of ωB97M-V's value. They share the structures and the model of the water, whose errors aren't in that spread.", "in_another_continuum": {"ωB97M-V in C-PCM": 1.57}}], "free_energy's_parts_kJ_per_mol, with H₂ as the reductant": {"ωB97M-V energy in a vacuum": 442.8, "ωB97M-V SMD solvation": 589.5, "the protons' cited hydration": -1112.5, "B3LYP-D4 nuclear motion, with spin and symmetry": -39.5, "total with no outer waters": -119.7, "ωB97M-V change to the model with outer waters": 11.8, "total with 12 outer waters": -107.9}, "species": [{"species": "[Ce(HO₂)₂(H₂O)₅]²⁺", "spin": "singlet", "coordination_number": 9, "shape": "distorted tricapped trigonal prismatic", "bonds_to_the_centre": [{"donor": "O of HO₂", "B3LYP-D4_lengths_Å": [2.183, 2.189], "ωB97M-V_bond_orders": [0.94, 0.94]}, {"donor": "OH of HO₂", "B3LYP-D4_lengths_Å": [2.477, 2.503], "ωB97M-V_bond_orders": [0.35, 0.35]}, {"donor": "H₂O", "B3LYP-D4_lengths_Å": [2.486, 2.504, 2.523, 2.54, 2.549], "ωB97M-V_bond_orders": [0.38, 0.37, 0.35, 0.34, 0.33]}], "ωB97M-V_charges_e": {"Ce": 1.38, "HO₂, on average": -0.21, "H₂O, on average": 0.21}, "the_ligands'_movable_protons_are_on": {"O, bound to the centre": 2}, "most_positive_proton": {"on": "O", "ωB97M-V_charge_e": 0.439, "B3LYP-D4_bond_length_Å": 0.971}, "ωB97M-V_levels_eV": {"highest filled": -10.658, "lowest empty": -1.607}, "ωB97M-V_dipole_D": 16.43, "ωB97M-V_SMD_solvation_energy_kJ_per_mol": -1018.0, "B3LYP-D4_zero_point_energy_kJ_per_mol": 405.0, "symmetry_number": 0.5, "searched": {"relaxations by the learned potential": 672, "constitutions ranked by DFT": 118, "forms that DFT began to relax": 22}, "other_forms": [{"form": "[Ce(HO₂)₂(H₂O)₆]²⁺", "spin": "singlet", "shape": "bicapped square antiprismatic", "donors": {"OH of HO₂": 2, "O of HO₂": 2, "H₂O": 6}, "the_ligands'_movable_protons_are_on": {"O, bound to the centre": 2}, "free_energy_above_it_with_no_outer_waters_kJ_per_mol": {"ωB97M-V": 1.8, "PBE0-D3(BJ)": 7.7, "r²SCAN-D4": -0.8, "LC-ωPBE-D3(BJ)": 9.9}}, {"form": "[Ce(HO₂)₂(H₂O)₄]²⁺", "spin": "singlet", "shape": "dodecahedral", "donors": {"OH of HO₂": 2, "O of HO₂": 2, "H₂O": 4}, "the_ligands'_movable_protons_are_on": {"O, bound to the centre": 2}, "free_energy_above_it_with_no_outer_waters_kJ_per_mol": {"ωB97M-V": 1.8, "PBE0-D3(BJ)": -4.1, "r²SCAN-D4": 4.3, "LC-ωPBE-D3(BJ)": -5.8}}], "B3LYP-D4_harmonic_wavenumbers_cm⁻¹": "54 61 78 81 93 103 106 112 123 125 130 136 150 162 169 182 190 216 225 234 238 248 258 264 275 298 308 323 326 409 429 447 454 467 473 477 550 606 610 917 937 1317 1336 1556 1560 1560 1570 1571 3658 3663 3744 3747 3749 3749 3751 3825 3826 3829 3830 3832", "B3LYP-D4_atoms_Å": "Ce 0.000 0.000 0.000; O -1.223 -1.629 0.803; O -2.327 -0.755 0.528; O 1.767 -1.340 1.104; O 1.949 -0.947 -0.266; O -0.378 0.697 2.395; O -0.891 -1.092 -2.069; O 1.543 1.867 0.766; O 1.049 0.959 -2.116; O -1.364 2.018 -0.497; H -2.598 -0.423 1.407; H 2.360 -0.746 1.607; H 0.352 1.190 2.803; H -0.602 -0.013 3.018; H -0.831 -0.626 -2.919; H -1.777 -1.486 -2.037; H 2.352 1.979 0.240; H 1.132 2.746 0.801; H 1.925 1.361 -2.001; H 0.507 1.638 -2.550; H -2.180 2.154 0.012; H -0.913 2.878 -0.520", "forms_compared_with_outer_waters": {"about": "Each is from its own search, and as DFT left it. Their free energies are by ωB97M-V and the learned potential's vibrations, and are unsure by about 10 kJ/mol. ", "forms": [{"form": "[Ce(HO₂)₂(H₂O)₅]²⁺", "spin": "singlet", "shape": "tricapped trigonal prismatic", "donors": {"O of HO₂": 2, "OH of HO₂": 2, "H₂O": 5}, "the_ligands'_movable_protons_are_on": {"O, bound to the centre": 2}, "free_energy_kJ_per_mol": 0}, {"form": "[Ce(HO₂)₂(H₂O)₆]²⁺", "spin": "singlet", "shape": "bicapped square antiprismatic", "donors": {"OH of HO₂": 2, "O of HO₂": 2, "H₂O": 6}, "the_ligands'_movable_protons_are_on": {"O, bound to the centre": 2}, "free_energy_kJ_per_mol": 22}]}, "its_clusters_with_outer_waters": [{"hydrogen_bonds_given_to_the_outer_waters": 11, "hydrogen_bonds_taken_from_them": 3, "ωB97M-V_charge_on_them_e": 0.73, "B3LYP-D4_bonds_to_the_centre_Å": {"O of HO₂": [2.19, 2.2], "OH of HO₂": [2.459, 2.472], "H₂O": [2.486, 2.514, 2.534, 2.541, 2.543]}, "ωB97M-V_chemical_potential_less_that_with_no_outer_waters_kJ_per_mol": -33.0}], "the_first_cluster's_B3LYP-D4_atoms_Å": "Ce 0.000 0.000 0.000; O -1.351 -1.315 1.133; O -2.351 -0.403 0.650; O 1.429 -1.807 0.861; O 1.619 -1.387 -0.502; O -0.069 0.976 2.338; O -1.222 -1.282 -1.784; O 2.027 1.470 0.430; O 0.868 0.623 -2.308; O -1.016 2.220 -0.468; H -2.594 0.142 1.458; H 2.204 -1.364 1.359; H 0.351 1.875 2.401; H -1.001 1.081 2.637; H -0.667 -1.427 -2.564; H -2.046 -0.824 -2.121; H 2.492 1.814 -0.367; H 1.900 2.225 1.057; H 1.668 1.195 -2.300; H 0.178 1.119 -2.801; H -1.831 2.530 0.008; H -0.401 2.994 -0.535; O 1.866 0.166 4.261; H 2.166 1.058 4.539; H 1.088 0.345 3.691; O 1.394 3.204 2.394; H 0.961 4.082 2.261; H 1.868 3.215 3.255; O -2.770 1.200 2.709; H -3.097 1.967 2.176; H -3.416 1.032 3.410; O 3.318 -0.454 2.016; H 3.080 0.320 1.460; H 2.902 -0.250 2.892; O -3.325 0.057 -2.757; H -2.775 0.815 -3.055; H -3.891 0.425 -2.043; O 0.152 5.522 1.662; H -0.800 5.498 1.846; H 0.238 5.235 0.725; O 3.136 2.175 -1.976; H 3.152 3.079 -2.327; H 3.994 1.789 -2.214; O -1.394 1.991 -3.195; H -1.390 2.232 -2.240; H -1.418 2.828 -3.684; O 0.629 4.348 -0.810; H 0.467 4.791 -1.658; H 1.559 4.070 -0.841; O -3.342 2.915 0.726; H -3.991 2.385 0.200; H -3.657 3.831 0.710; O -4.911 1.170 -0.696; H -5.172 0.461 -0.085; H -5.748 1.513 -1.049; O 2.690 2.820 4.817; H 3.648 2.972 4.849; H 2.341 3.243 5.617"}, {"species": "[Ce(HO₂)₂(H₂O)₅]⁺", "spin": "doublet", "spins_tried": ["doublet"], "ωB97M-V_⟨S²⟩": 0.751, "coordination_number": 9, "shape": "distorted tricapped trigonal prismatic", "bonds_to_the_centre": [{"donor": "O of HO₂", "B3LYP-D4_lengths_Å": [2.339, 2.349], "ωB97M-V_bond_orders": [0.59, 0.57]}, {"donor": "OH of HO₂", "B3LYP-D4_lengths_Å": [2.605, 2.61], "ωB97M-V_bond_orders": [0.24, 0.24]}, {"donor": "H₂O", "B3LYP-D4_lengths_Å": [2.613, 2.627, 2.639, 2.651, 2.699], "ωB97M-V_bond_orders": [0.27, 0.27, 0.26, 0.25, 0.23]}], "ωB97M-V_charges_e": {"Ce": 1.33, "HO₂, on average": -0.53, "H₂O, on average": 0.15}, "ωB97M-V_spin_on_the_centre": 1.01, "the_ligands'_movable_protons_are_on": {"O, bound to the centre": 2}, "most_positive_proton": {"on": "O", "ωB97M-V_charge_e": 0.428, "B3LYP-D4_bond_length_Å": 0.971}, "ωB97M-V_levels_eV": {"highest filled": -8.182, "lowest empty": 0.382}, "ωB97M-V_dipole_D": 9.21, "ωB97M-V_SMD_solvation_energy_kJ_per_mol": -428.4, "B3LYP-D4_zero_point_energy_kJ_per_mol": 391.6, "symmetry_number": 1, "searched": {"relaxations by the learned potential": 1056, "constitutions ranked by DFT": 168, "forms that DFT began to relax": 34}, "other_forms": [{"form": "[Ce(HO₂)₂(H₂O)₄]⁺", "spin": "doublet", "shape": "square antiprismatic", "donors": {"OH of HO₂": 2, "O of HO₂": 2, "H₂O": 4}, "the_ligands'_movable_protons_are_on": {"O, bound to the centre": 2}, "free_energy_above_it_with_no_outer_waters_kJ_per_mol": {"ωB97M-V": -7.8, "PBE0-D3(BJ)": -13.6, "r²SCAN-D4": -10.0, "LC-ωPBE-D3(BJ)": -13.9}}, {"form": "[Ce(HO₂)₂(H₂O)₅]⁺", "spin": "doublet", "shape": "dodecahedral", "donors": {"OH of HO₂": 1, "O of HO₂": 2, "H₂O": 5}, "the_ligands'_movable_protons_are_on": {"O, bound to the centre": 1, "O": 1}, "free_energy_above_it_with_no_outer_waters_kJ_per_mol": {"ωB97M-V": 11.5, "PBE0-D3(BJ)": 9.1, "r²SCAN-D4": 11.6, "LC-ωPBE-D3(BJ)": 11.0}}], "B3LYP-D4_harmonic_wavenumbers_cm⁻¹": "38 51 58 70 76 78 82 85 88 93 99 103 107 115 116 129 139 142 173 191 198 201 216 220 234 252 257 259 266 300 334 340 353 361 366 368 373 462 478 886 892 1275 1293 1565 1565 1569 1571 1572 3690 3721 3758 3760 3760 3763 3764 3837 3838 3839 3842 3843", "B3LYP-D4_atoms_Å": "Ce 0.000 0.000 0.000; O -0.148 1.466 -2.148; O -1.422 1.102 -1.511; O 0.228 -2.528 0.605; O -1.096 -1.915 0.777; O 0.022 -1.643 -2.142; O 0.770 2.441 0.691; O -1.923 0.936 1.524; O 0.987 -0.087 2.447; O 2.523 -0.246 -0.634; H 2.918 -1.109 -0.432; H 1.290 -0.962 2.735; H -2.421 0.255 2.005; H 0.713 3.075 -0.042; H 0.818 -1.609 -2.696; H 0.164 -2.958 -0.268; H 1.723 0.514 2.642; H 0.222 2.824 1.394; H -0.105 0.877 -2.923; H -2.594 1.450 1.048; H 2.772 -0.065 -1.555; H -0.718 -1.523 -2.757", "forms_compared_with_outer_waters": {"about": "Each is from its own search, and as DFT left it. Their free energies are by ωB97M-V and the learned potential's vibrations, and are unsure by about 10 kJ/mol. ", "forms": [{"form": "[Ce(HO₂)₂(H₂O)₅]⁺", "spin": "doublet", "shape": "square antiprismatic", "donors": {"OH of HO₂": 1, "O of HO₂": 2, "H₂O": 5}, "the_ligands'_movable_protons_are_on": {"O, bound to the centre": 1, "O": 1}, "free_energy_kJ_per_mol": 0}, {"form": "[Ce(HO₂)₂(H₂O)₄]⁺", "spin": "doublet", "shape": "square antiprismatic", "donors": {"OH of HO₂": 2, "O of HO₂": 2, "H₂O": 4}, "the_ligands'_movable_protons_are_on": {"O, bound to the centre": 2}, "free_energy_kJ_per_mol": 2}]}, "its_clusters_with_outer_waters": [{"its_form_in_this_cluster": {"form": "[Ce(HO₂)₂(H₂O)₅]⁺", "spin": "doublet", "shape": "square antiprismatic", "donors": {"OH of HO₂": 1, "O of HO₂": 2, "H₂O": 5}, "the_ligands'_movable_protons_are_on": {"O, bound to the centre": 1, "O": 1}}, "hydrogen_bonds_given_to_the_outer_waters": 11, "hydrogen_bonds_taken_from_them": 8, "ωB97M-V_charge_on_them_e": 0.13, "B3LYP-D4_bonds_to_the_centre_Å": {"O of HO₂": [2.372, 2.392], "OH of HO₂": [2.65], "H₂O": [2.567, 2.59, 2.625, 2.651, 2.672]}, "ωB97M-V_chemical_potential_less_that_with_no_outer_waters_kJ_per_mol": -28.3}], "the_first_cluster's_B3LYP-D4_atoms_Å": "Ce 0.000 0.000 0.000; O -0.236 1.506 -2.168; O -1.417 1.373 -1.318; O 0.015 -2.798 0.676; O -1.155 -1.940 0.790; O 0.205 -1.576 -2.148; O 0.834 2.399 0.760; O -1.981 0.788 1.533; O 0.997 -0.156 2.360; O 2.517 0.151 -0.590; H 3.107 0.077 0.176; H 1.143 -1.059 2.728; H -2.242 0.077 2.164; H 0.706 3.162 0.144; H -0.156 -2.487 -2.052; H -0.222 -3.409 -0.063; H 1.832 0.352 2.461; H 0.300 2.640 1.557; H -0.484 0.983 -2.970; H -2.812 1.158 1.140; H 2.815 -0.533 -1.241; H -0.242 -1.194 -2.938; O -0.842 2.876 2.869; H -0.479 2.574 3.716; H -1.336 2.099 2.508; O -1.178 -0.231 -4.072; H -1.246 -0.269 -5.037; H -2.092 -0.317 -3.699; O 3.028 1.739 2.294; H 3.853 1.582 1.812; H 2.401 2.107 1.628; O -3.092 -2.588 -0.928; H -3.870 -2.910 -0.450; H -2.418 -2.349 -0.227; O -0.882 -4.039 -1.588; H -1.833 -3.795 -1.513; H -0.834 -4.913 -2.003; O -4.154 2.019 0.449; H -4.533 1.474 -0.258; H -3.663 2.730 -0.023; O 0.228 4.624 -0.723; H -0.733 4.426 -0.831; H 0.580 4.651 -1.626; O -2.296 -1.471 3.121; H -1.786 -1.801 2.328; H -1.637 -1.385 3.827; O -3.330 -0.224 -2.426; H -3.305 -1.058 -1.906; H -2.685 0.373 -1.969; O -2.400 3.736 -0.923; H -2.011 2.829 -1.146; H -2.814 4.053 -1.740; O 1.181 -2.789 3.134; H 0.559 -3.025 3.839; H 0.714 -3.003 2.294; O 2.906 -1.691 -2.541; H 1.921 -1.769 -2.491; H 3.245 -2.554 -2.259"}], "run_times": ["a search by a learned potential (OrbMol-v2, with a cheap continuum), with single points by B3LYP-D4 in C-PCM water in PySCF, 3 runs (3 to 31 atoms): 18 to 1,385 s each on 8 vCPUs (AMD EPYC, Intel Xeon).", "relaxation of the likeliest forms by B3LYP-D4 in C-PCM water, in PySCF, 10 runs (25 to 31 atoms): 553 to 2,632 s each on 16 vCPUs (AMD EPYC, Intel Xeon).", "a search by a learned potential (OrbMol-v2, with a cheap continuum), with single points and forces by B3LYP-D4 in C-PCM water in PySCF, 4 runs (28 to 31 atoms): 1,906 to 2,768 s each on 8 vCPUs (AMD EPYC).", "a search by a learned potential (OrbMol-v2, with a cheap continuum and a closed-shell stand-in for the centre), with single points and forces by B3LYP-D4 in C-PCM water in PySCF, 3 runs (28 atoms): 2,242 to 3,773 s each on 8 vCPUs (AMD EPYC, Intel Xeon).", "relaxation of the likeliest forms by B3LYP-D4 in C-PCM water, in PySCF (3 atoms): 17 s on 4 vCPUs (AMD EPYC).", "vibrations by B3LYP-D4 in C-PCM water, in PySCF, 2 runs (2 to 3 atoms): 5 to 7 s each on 4 vCPUs (AMD EPYC).", "def2-TZVPD single points in PySCF, in four functionals in SMD water, and in ωB97M-V also in C-PCM and a vacuum, 11 runs (2 to 22 atoms): 5 to 1,521 s each on 4 vCPUs (AMD EPYC, Intel Xeon).", "def2-TZVPD single points in PySCF, in four functionals in SMD water, and in ωB97M-V also in C-PCM and a vacuum, 9 runs (25 to 28 atoms): 805 to 1,699 s each on 8 vCPUs (AMD EPYC, Intel Xeon).", "vibrations by B3LYP-D4 in C-PCM water, in PySCF, 6 runs (19 to 25 atoms): 785 to 1,469 s each on 16 vCPUs (AMD EPYC, Intel Xeon).", "a search of outer waters by a learned potential (OrbMol-v2, with a cheap continuum), 4 runs (55 to 61 atoms): 817 to 1,313 s each on 32 vCPUs (AMD EPYC, Intel Xeon).", "relaxation with outer waters by B3LYP-D4 in C-PCM water, in PySCF, 8 runs (55 to 61 atoms): 1,290 to 2,703 s each on 32 vCPUs (AMD EPYC, Intel Xeon).", "a search of outer waters by a learned potential (OrbMol-v2, with a cheap continuum), with a closed-shell stand-in for the centre, 4 runs (55 to 61 atoms): 951 to 1,920 s each on 32 vCPUs (AMD EPYC, Intel Xeon).", "def2-TZVPD single points in PySCF, in three functionals in SMD water, 4 runs (55 to 61 atoms): 1,192 to 2,105 s each on 32 vCPUs (AMD EPYC, Intel Xeon).", "vibrations with outer waters by B3LYP-D4 in C-PCM water, in PySCF, 8 runs (58 atoms): 2,639 to 5,178 s each on 32 vCPUs (AMD EPYC, Intel Xeon).", "a search by a learned potential (OrbMol-v2, with a cheap continuum and a closed-shell stand-in for the centre), with single points by B3LYP-D4 in C-PCM water in PySCF (31 atoms): 2,362 s on 8 vCPUs (Intel Xeon).", "relaxation by B3LYP-D4 in C-PCM water, in PySCF (2 atoms): 17 s on 4 vCPUs (AMD EPYC)."]}